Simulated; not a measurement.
{"formula": "K2LiGaSb2", "space_group": "Ibam", "property": "effective masses", "method": {"name": "r²SCAN+rVV10 without spin–orbit coupling or phonons, as the bare bands' conductivity masses, averaged over each edge's carriers at 300 K", "program": "The DFT code and BoltzTraP2 26.3.1", "known_error": "In our tests against HSE06 with spin–orbit coupling, r²SCAN's mean masses were 8% off for the electrons of 12 semiconductors and 13% off for the holes of nine, which were mostly too light."}, "notes": ["A carrier's mass is the harmonic mean over directions.", "The distance to the next band is the least at one k-point, among the states within 0.1 eV of the edge.", "Spin–orbit coupling on its heavy atoms can change the masses markedly.", "Values are capped at 50 mₑ. A heavier mass is only rough, and the interpolation's noise can make it far too light.", "Coordinates of k are in the reciprocal axes of the conventional cell.", "The remaining notes are on the crystal's structure and ground state.", "Without spin–orbit coupling, a narrow gap in r²SCAN+rVV10 of a compound of Sb, Te, Hg or Tl can be too wide as well as too narrow.", "With spin–orbit coupling a gap in r²SCAN+rVV10 is usually too narrow, so it needn't be nearer the real one than the gap without."], "values": {"electron_mass_mₑ": 0.89, "electron_masses_by_direction_mₑ": {"along a": 0.47, "along b": 1.4, "along c": 1.9}, "electron_density_of_states_mass_mₑ": 1.1, "effective_density_of_conduction_states_at_300_K_per_cm3": 2.7e+19, "conduction_bottom_at": "zone-boundary point k = (0, 1, 0)", "distance_to_the_next_conduction_band_eV": 1.3, "hole_mass_mₑ": 0.69, "hole_masses_by_direction_mₑ": {"along a": 0.38, "along c": 0.58, "along b": "over 50"}, "hole_density_of_states_mass_mₑ": 1.6, "effective_density_of_valence_states_at_300_K_per_cm3": 5.1e+19, "valence_top_at": "Γ", "distance_to_the_next_valence_band_eV": 0.1}, "structure": {"cell": {"a": 6.67, "b": 15.668, "c": 6.783}, "sites": [["K", "8j", 0.2369, 0.1688, 0], ["Li", "4a", 0, 0, 0.25], ["Ga", "4b", 0.5, 0, 0.25], ["Sb", "8j", 0.2277, 0.4031, 0]], "relaxed_in": "r²SCAN+rVV10", "starting_structure": "a calculated one from the Open Quantum Materials Database"}, "ground_state": {"method": "r²SCAN+rVV10", "program": "dft", "energy_above_hull_meV_per_atom": 0, "magnetic_order": "none"}, "notes_on_the_results": {"notes": ["The valence band comes within 0.02 eV of its top at the zone-boundary point k = (0, 1, 0) too.", "Holes, whose edge lies at Γ: 0.38 mₑ along a, 0.58 along c and 130 along b, with a harmonic mean of 0.69. Their band comes within 0.02 eV of that edge at the zone-boundary point k = (0, 1, 0), where the gap counts as direct. Their density-of-states mass, with all bands and valleys, is 1.60 mₑ. At the edge's own wavevector, the next band lies 0.16 eV lower. Among the states within 0.1 eV of the edge, that vertical distance falls to about 0.10 eV."]}, "run_times": {"this_property": ["r²SCAN+rVV10 single point with band energies, 6 runs (12 atoms, 64 k-points): from 7 s (bands at 32 k-points) to 32 s (bands at 320 k-points) on 16 vCPUs (Intel Xeon), summing to 1.9 min.", "r²SCAN+rVV10 single point with band energies (12 atoms, 64 k-points, bands at 1 k-point): 13 s on 4 vCPUs (Intel Xeon).", "BoltzTraP2, band interpolation and Boltzmann transport (12 atoms, 5 bands, 715 irreducible k-points): 11 s on 4 vCPUs (Intel Xeon).", "Together these used 32 vCPU-minutes."]}}